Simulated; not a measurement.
{"material": "amorphous SiO₂/largely crystalline HfO₂ with an oxide layer of 50% Lu and 50% Sc", "family": "dipole layers between amorphous silica and largely crystalline hafnia", "design": {"dopant": "Sc", "codopant": "Lu", "share": 50}, "added_cations_1e14_per_cm2": {"Lu": 3.63, "Sc": 3.63}, "method": "Learned potentials made this structure. NEP89 quenched the two films, and PET-MAD relaxed them, and then, with every mass set to 25 u, melted the middle of the stack at 5000 K, held it at 3200 K for 4.5 ps, cooled it to 1400 K in 9 ps and then to 100 K, and relaxed it. r²SCAN at 500 eV (PAW, Γ point, dipole correction) then relaxed it for up to 12 steps, towards 0.12 eV/Å. Atoms tagged 0 stayed where the potentials put them, and those tagged 2 moved as one body. The undoped stacks' and crystalline oxides' values were calculated beforehand in the DFT code, with the same PAW files. A threshold shift is the vacuum step of a blank, which is the same stack with a layer of HfO₂, less this stack's.", "check_against_measurements": "This method missed its check: for six elements, differences between mean shifts were 0.32 V off, where 0.25 was allowed and predicting no change gives 0.44. That supports a large change's direction, and not its size. The other quantities are unchecked. No measured shift was compared for Lu. Measured with Sc alone, in other stacks: −0.05 V for a whole film of its oxide, with fixed charge taken out (Adachi et al., ECS Transactions 11(4), 157, 2007).", "limits": "There is no silicon channel, gate metal or fixed charge, and the layer was put at the interface by hand. The potentials have no explicit long-range electrostatics. PET-MAD's energies favour large dipoles more than r²SCAN's do, so it probably exaggerates differences between layers. The slab's free faces can set its gap. The melt's height is fixed by an assumed volume for each oxide, which the added thickness mostly repeats.", "note": "This is one small glass. Its step scatters from glass to glass by 0.6 to 1.2 V, depending on the layer, so only the mean of many is a prediction. A state's shares are as the DFT code divides it among the atoms, and another division would give other shares.", "zero_of_the_shifts": "The blank only adds HfO₂ to HfO₂, which should shift nothing, yet its vacuum step lies 0.26 ± 0.05 V from that of the stack with no layer, for an unknown cause. So the zero of these shifts is unsure by about that much, and those from the blank were mostly more negative than the measured ones. This layer's mean shift is negative from the blank and positive from the stack with no layer, so the calculation doesn't show which way it moves a threshold.", "threshold_shift_of_all_cells_V": {"mean": -0.151, "standard_error": 0.079, "cells": 128, "mean_from_the_stack_with_no_layer": 0.113}, "r2SCAN": {"vacuum_step_hafnia_less_silica_eV": -1.393, "slab_gap_eV": 3.918, "highest_filled_state_shares": {"O": 0.93, "Si": 0.03, "Hf": 0.01, "Lu": 0.02, "Sc": 0.01}, "lowest_empty_state_shares": {"O": 0.4, "Si": 0.0, "Hf": 0.6, "Lu": 0.0, "Sc": 0.01}, "threshold_shift_V": -0.284, "largest_force_left_eV_per_angstrom": 0.113, "dopants": {"Lu": {"effective_coordination_number": 4.59, "oxygen_bond_angstrom": 2.179, "share_of_its_oxygens_on_Si": 0.81, "share_of_its_oxygens_on_Hf": 0.12}, "Sc": {"effective_coordination_number": 4.39, "oxygen_bond_angstrom": 2.046, "share_of_its_oxygens_on_Si": 0.2, "share_of_its_oxygens_on_Hf": 0.67}}, "Si_O_Si_bridges": 43, "oxygens_on_one_Si": 11, "O_O_bonds": 0}, "structure_from_the_learned_potentials": {"cell_angstrom": [10.5, 10.5, 29.0], "elements": "O O O O Si O O Si Si Si O O Si O O O O Si Si O O O O O Si Si O Si O O O O O Si Si Si O Si Si Si Si O O O O O O Si O O O O O O O O O O Si Si Si O O Si O O Si O O O Si O O O Hf O O Hf O O O Hf O O Hf O Hf Hf O O O O Hf Hf Hf O O O Hf Hf O O O O O O O Hf Hf Hf Hf O O Hf Hf O O O O Hf O O Hf Hf O Hf O Hf O O O Hf O O O O O O Hf O O O O O O O O Lu O O O Sc Sc Lu O Lu Sc O Sc Lu O O O O", "tags": "01001011111001110110111010011010100000000111001001101010000100000110111021211212122221222112111221122222221111111222111112112112121212122222121111111111111111111111", "positions_angstrom": [[6.782, 2.084, 7.494], [8.691, 8.33, 11.07], [2.41, 1.189, 8.291], [6.141, 0.869, 5.254], [0.96, 6.124, 11.981], [6.708, 7.78, 6.522], [4.865, 8.316, 13.851], [2.452, 8.878, 10.935], [9.737, 4.914, 9.709], [4.445, 9.695, 13.092], [1.398, 2.067, 10.551], [4.824, 8.987, 5.375], [7.979, 6.825, 6.94], [5.932, 2.425, 11.904], [4.897, 5.707, 10.105], [0.497, 5.303, 10.679], [10.348, 5.186, 8.176], [2.802, 2.005, 9.685], [8.076, 7.554, 9.801], [9.706, 1.882, 7.896], [0.952, 10.045, 11.332], [1.994, 5.409, 12.923], [8.484, 5.975, 10.185], [5.014, 4.557, 7.691], [5.316, 1.153, 11.173], [10.426, 5.354, 6.56], [1.465, 5.712, 6.108], [0.339, 1.042, 11.237], [2.163, 9.213, 9.348], [2.702, 5.34, 8.386], [9.065, 3.564, 10.244], [10.083, 3.88, 6.004], [10.07, 1.344, 12.647], [9.359, 0.531, 8.731], [7.016, 2.098, 5.881], [4.957, 0.007, 5.982], [5.346, 5.989, 5.432], [6.513, 0.741, 8.351], [1.21, 9.049, 8.014], [5.143, 7.518, 6.042], [9.977, 2.309, 6.35], [6.455, 7.782, 9.693], [3.024, 9.514, 12.364], [0.514, 7.274, 17.89], [9.336, 6.486, 6.065], [7.905, 10.429, 8.369], [3.792, 1.094, 10.599], [2.366, 6.455, 7.259], [0.948, 1.643, 6.015], [4.369, 0.328, 14.213], [6.288, 1.055, 9.88], [7.331, 5.355, 7.13], [10.148, 6.611, 12.859], [8.602, 1.874, 5.541], [6.716, 1.867, 14.453], [1.222, 7.476, 7.804], [6.362, 3.542, 5.481], [3.753, 7.246, 6.905], [2.174, 0.802, 6.695], [5.244, 7.209, 10.592], [5.979, 4.816, 6.411], [10.334, 9.829, 8.29], [5.356, 10.391, 7.58], [4.13, 4.898, 9.007], [1.809, 9.721, 6.667], [1.046, 2.065, 17.972], [5.425, 1.199, 15.116], [3.577, 0.885, 5.874], [9.47, 0.894, 10.299], [5.992, 6.892, 12.013], [5.598, 6.903, 13.639], [8.545, 7.534, 8.26], [7.632, 5.643, 21.919], [5.732, 4.184, 19.363], [2.38, 6.762, 22.216], [5.538, 9.411, 19.259], [2.785, 8.837, 17.921], [9.382, 1.51, 22.217], [9.474, 1.945, 19.929], [7.63, 8.169, 21.727], [9.391, 7.391, 20.041], [4.13, 4.178, 23.316], [4.122, 2.922, 21.733], [5.881, 8.134, 23.679], [2.38, 1.513, 22.217], [7.933, 4.627, 18.124], [5.882, 6.76, 22.211], [4.13, 9.427, 23.314], [2.383, 5.328, 23.746], [3.992, 1.564, 18.164], [2.642, 4.249, 19.269], [0.627, 8.168, 21.73], [6.08, 5.678, 18.017], [2.602, 2.362, 16.252], [4.129, 2.964, 19.66], [5.884, 5.326, 23.74], [0.629, 2.919, 21.735], [5.855, 7.023, 20.094], [6.171, 0.608, 18.288], [5.882, 1.511, 22.216], [9.381, 2.883, 23.688], [2.378, 8.135, 23.685], [5.881, 0.075, 23.743], [2.382, 0.077, 23.744], [4.13, 0.396, 21.924], [7.63, 2.919, 21.732], [4.18, 6.543, 18.135], [9.404, 5.877, 18.583], [7.744, 3.229, 19.596], [0.717, 3.285, 19.573], [3.989, 8.115, 19.527], [7.865, 4.143, 13.071], [7.603, 2.005, 18.032], [0.63, 9.424, 23.315], [7.631, 9.423, 23.313], [9.382, 0.073, 23.744], [5.939, 4.888, 16.327], [0.495, 9.29, 14.502], [2.473, 9.561, 20.173], [7.394, 8.359, 19.601], [2.266, 6.894, 19.979], [7.632, 0.394, 21.926], [0.836, 8.37, 19.641], [2.229, 5.868, 17.816], [9.38, 8.132, 23.682], [2.242, 0.348, 18.552], [0.475, 4.738, 18.063], [7.632, 4.177, 23.312], [5.927, 1.735, 20.087], [9.38, 5.326, 23.742], [9.469, 4.508, 20.08], [0.632, 4.175, 23.319], [2.322, 1.804, 20.153], [5.88, 2.886, 23.684], [7.638, 7.108, 18.079], [0.632, 0.392, 21.925], [0.633, 5.641, 21.926], [2.38, 2.886, 23.689], [9.383, 6.76, 22.213], [4.122, 8.171, 21.73], [7.061, 6.646, 14.22], [4.13, 5.645, 21.925], [4.476, 2.525, 15.443], [7.932, 10.02, 18.647], [2.233, 6.894, 15.888], [9.546, 0.882, 16.08], [1.505, 2.49, 14.735], [8.107, 2.508, 11.83], [1.432, 7.648, 11.483], [5.522, 10.237, 11.99], [3.906, 8.04, 10.625], [1.468, 8.73, 16.281], [0.325, 0.867, 14.722], [8.144, 6.072, 12.492], [4.663, 5.615, 13.954], [10.283, 8.764, 12.567], [9.41, 0.892, 17.971], [3.61, 3.41, 9.568], [2.796, 5.43, 14.702], [6.178, 3.94, 14.526], [5.756, 0.301, 16.411], [0.343, 9.989, 18.573], [2.714, 4.402, 16.476], [2.043, 0.304, 16.375]]}, "structure_after_r2SCAN": {"cell_angstrom": [10.5, 10.5, 29.0], "elements": "O O O O Si O O Si Si Si O O Si O O O O Si Si O O O O O Si Si O Si O O O O O Si Si Si O Si Si Si Si O O O O O O Si O O O O O O O O O O Si Si Si O O Si O O Si O O O Si O O O Hf O O Hf O O O Hf O O Hf O Hf Hf O O O O Hf Hf Hf O O O Hf Hf O O O O O O O Hf Hf Hf Hf O O Hf Hf O O O O Hf O O Hf Hf O Hf O Hf O O O Hf O O O O O O Hf O O O O O O O O Lu O O O Sc Sc Lu O Lu Sc O Sc Lu O O O O", "tags": "01001011111001110110111010011010100000000111001001101010000100000110111021211212122221222112111221122222221111111222111112112112121212122222121111111111111111111111", "positions_angstrom": [[6.782, 2.084, 7.494], [8.706, 8.35, 11.054], [2.41, 1.189, 8.291], [6.141, 0.869, 5.254], [1.0, 6.281, 11.936], [6.708, 7.78, 6.522], [4.933, 8.471, 13.838], [2.488, 8.995, 10.909], [9.729, 4.949, 9.721], [4.484, 9.822, 13.054], [1.38, 2.192, 10.479], [4.824, 8.987, 5.375], [7.979, 6.825, 6.94], [5.88, 2.55, 11.814], [4.866, 5.773, 10.083], [0.465, 5.454, 10.669], [10.348, 5.186, 8.176], [2.795, 2.038, 9.66], [8.064, 7.582, 9.787], [9.706, 1.882, 7.896], [1.015, 10.199, 11.302], [2.119, 5.588, 12.793], [8.444, 5.997, 10.171], [5.014, 4.557, 7.691], [5.296, 1.244, 11.13], [10.426, 5.354, 6.56], [1.465, 5.712, 6.108], [0.339, 1.17, 11.183], [2.185, 9.256, 9.317], [2.702, 5.34, 8.386], [9.111, 3.605, 10.331], [10.083, 3.88, 6.004], [10.114, 1.498, 12.607], [9.359, 0.531, 8.731], [7.016, 2.098, 5.881], [4.957, 0.007, 5.982], [5.346, 5.989, 5.432], [6.513, 0.741, 8.351], [1.21, 9.049, 8.014], [5.143, 7.518, 6.042], [9.977, 2.309, 6.35], [6.453, 7.836, 9.641], [3.056, 9.593, 12.365], [0.684, 7.714, 17.712], [9.336, 6.486, 6.065], [7.905, 10.429, 8.369], [3.758, 1.12, 10.598], [2.366, 6.455, 7.259], [0.948, 1.643, 6.015], [4.429, 0.491, 14.142], [6.259, 1.103, 9.85], [7.331, 5.355, 7.13], [10.245, 6.77, 12.896], [8.602, 1.874, 5.541], [6.827, 2.016, 14.218], [1.222, 7.476, 7.804], [6.362, 3.542, 5.481], [3.753, 7.246, 6.905], [2.174, 0.802, 6.695], [5.248, 7.273, 10.552], [5.979, 4.816, 6.411], [10.334, 9.829, 8.29], [5.356, 10.391, 7.58], [4.13, 4.898, 9.007], [1.809, 9.721, 6.667], [1.224, 2.51, 17.778], [5.535, 1.392, 14.942], [3.577, 0.885, 5.874], [9.468, 0.909, 10.293], [6.039, 7.007, 11.962], [5.713, 7.094, 13.588], [8.545, 7.534, 8.26], [7.786, 6.127, 21.738], [5.893, 4.641, 19.242], [2.534, 7.246, 22.034], [5.696, 9.851, 19.099], [2.954, 9.272, 17.748], [9.536, 1.994, 22.036], [9.637, 2.404, 19.732], [7.784, 8.653, 21.546], [9.545, 7.839, 19.856], [4.284, 4.662, 23.134], [4.276, 3.406, 21.551], [6.034, 8.618, 23.497], [2.534, 1.997, 22.036], [8.083, 5.072, 17.948], [6.036, 7.244, 22.029], [4.283, 9.911, 23.132], [2.537, 5.812, 23.564], [4.159, 1.986, 17.986], [2.801, 4.696, 19.11], [0.781, 8.652, 21.548], [6.228, 6.111, 17.879], [2.719, 2.729, 16.073], [4.283, 3.406, 19.48], [6.037, 5.81, 23.558], [0.782, 3.403, 21.553], [6.012, 7.468, 19.911], [6.307, 1.041, 18.134], [6.035, 1.995, 22.034], [9.535, 3.367, 23.506], [2.532, 8.619, 23.504], [6.034, 0.559, 23.561], [2.535, 0.561, 23.562], [4.284, 0.88, 21.742], [7.784, 3.403, 21.55], [4.332, 6.97, 17.97], [9.554, 6.318, 18.404], [7.887, 3.678, 19.412], [0.87, 3.725, 19.387], [4.149, 8.556, 19.345], [7.882, 4.326, 13.068], [7.732, 2.447, 17.85], [0.784, 9.908, 23.133], [7.785, 9.907, 23.131], [9.535, 0.557, 23.563], [5.994, 5.162, 16.282], [0.559, 9.565, 14.439], [2.62, 10.009, 19.994], [7.548, 8.797, 19.416], [2.421, 7.351, 19.805], [7.785, 0.878, 21.744], [0.986, 8.813, 19.471], [2.398, 6.268, 17.655], [9.534, 8.616, 23.5], [2.397, 0.774, 18.38], [0.627, 5.174, 17.897], [7.786, 4.661, 23.131], [6.073, 2.19, 19.91], [9.534, 5.81, 23.56], [9.613, 4.968, 19.899], [0.785, 4.659, 23.137], [2.479, 2.253, 19.968], [6.033, 3.37, 23.502], [7.785, 7.556, 17.892], [0.785, 0.876, 21.743], [0.787, 6.125, 21.744], [2.533, 3.37, 23.508], [9.536, 7.244, 22.031], [4.276, 8.655, 21.548], [7.194, 6.931, 14.155], [4.284, 6.129, 21.743], [4.625, 2.752, 15.255], [8.083, 10.472, 18.5], [2.38, 7.252, 15.731], [9.676, 1.303, 15.914], [1.638, 2.847, 14.55], [8.054, 2.601, 11.963], [1.43, 7.8, 11.436], [5.56, 10.336, 11.95], [3.936, 8.141, 10.619], [1.595, 9.074, 16.154], [0.495, 1.17, 14.607], [8.247, 6.234, 12.46], [4.798, 5.796, 13.91], [10.318, 8.938, 12.548], [9.544, 1.314, 17.804], [3.639, 3.418, 9.562], [2.897, 5.747, 14.57], [6.235, 4.146, 14.514], [5.915, 0.589, 16.28], [0.494, 10.432, 18.411], [2.86, 4.754, 16.333], [2.139, 0.69, 16.198]]}, "run_times": ["melt and quench of 2 cells with the learned potential PET-MAD, 64 runs (164 atoms): 2,068 to 5,318 s each on 4 vCPUs (AMD EPYC, Intel Xeon).", "r²SCAN relaxation, 128 runs (164 atoms): 130 to 958 s each on 16 vCPUs (AMD EPYC, Intel Xeon).", "HSE06 single point, 4 runs (164 atoms): 495 to 709 s each on 16 vCPUs (AMD EPYC)."]}